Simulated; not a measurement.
{"formula": "Cs2TlPCl6", "space_group": "Fm-3m", "property": "orbital make-up of the electronic states", "method": {"name": "r²SCAN+rVV10, with Löwdin's projections of the states", "program": "our DFT code", "known_error": "In our tests on 61 crystals, our DFT code and VASP agreed within 0.05 eV on a centre and 1 point on a share nine times in ten, but another choice of orbitals often changes a share by 10 to 60% of itself, and typically moves a centre by 0.1 eV, or by 0.3 for an early metal's d and 0.7 for a metal's p."}, "notes": ["Our DFT code projects the states on free atoms' orbitals, made orthogonal by Löwdin's method, and our own script averages over energy, so counts and shares are approximate.", "A shell's centre is the mean energy of the middle 80% of its filled states, over all its element's atoms, and its marks are the means around their 10% and 90% points. Its count includes its share of the bonds, so a formally empty shell has one too.", "Energies are from the valence-band top, and states are counted down to −17 eV. A shell may have gaps between its marks, so its centre is a mean and needn't be a level. Weight in a distant band can pull a mark far out, and the centre too.", "The shares of the highest filled and the lowest empty state are means over any states that are degenerate with them. Those within 0.3 eV can differ, since a flatter band nearby can outweigh that state.", "The rest of the states lies in shells that aren't named, such as most elements' outer s, or in no orbital, as between the atoms. Most metals' empty p shells aren't projected on, so their neighbours' counts and shares take in part of that weight.", "The empty d shell of Cs isn't projected on, so the other atoms' shares take in part of that weight.", "These states are calculated without spin–orbit coupling, which would split Cs 5p and Tl 6p.", "The remaining notes are on the crystal's structure and ground state.", "Without spin–orbit coupling, the gap in r²SCAN+rVV10 of a halide of Tl or Pb is typically about 10% too narrow.", "With spin–orbit coupling a gap in r²SCAN+rVV10 is usually too narrow, so it needn't be nearer the real one than the gap without."], "caution": "Some of these results are doubtful; see the notes after them.", "values": {"filled_shells": {"Cs 5p": {"electrons_per_atom": 6.0, "centre_eV": -8.82, "lower_mark_eV": -8.9, "upper_mark_eV": -8.8}, "Tl 6s": {"electrons_per_atom": 1.9, "centre_eV": -4.95, "lower_mark_eV": -7.5, "upper_mark_eV": -1.8}, "Tl 6p": {"electrons_per_atom": 0.9, "centre_eV": null, "lower_mark_eV": null, "upper_mark_eV": -2.1}, "P 3p": {"electrons_per_atom": 2.3, "centre_eV": null, "lower_mark_eV": null, "upper_mark_eV": -4.3}, "Cl 3p": {"electrons_per_atom": 5.5, "centre_eV": -3.93, "lower_mark_eV": -6.2, "upper_mark_eV": -2.9}}, "shares_within_0.3_eV_of_the_valence_band_top_percent": {"Cl 3p": 53, "Tl 6s": 21, "P 3p": 4, "Tl 6p": 4, "the rest": 19}, "shares_within_0.3_eV_of_the_conduction_band_bottom_percent": {"P 3p": 43, "Tl 6p": 30, "Cl 3p": 14, "the rest": 14}, "shares_of_the_highest_filled_state_percent": {"Cl 3p": 58, "Tl 6s": 23, "the rest": 19}, "shares_of_the_lowest_empty_state_percent": {"P 3p": 42, "Tl 6p": 34, "Cl 3p": 10, "the rest": 13}}, "structure": {"cell": {"a": 10.714}, "sites": [["Cs", "8c", 0.25, 0.25, 0.25], ["Tl", "4a", 0, 0, 0], ["P", "4b", 0.5, 0.5, 0.5], ["Cl", "24e", 0.275, 0, 0]], "relaxed_in": "r²SCAN+rVV10", "starting_structure": "a calculated one from the Alexandria database"}, "ground_state": {"method": "r²SCAN+rVV10", "program": "our DFT code", "energy_above_hull_meV_per_atom": 44, "magnetic_order": "none"}, "notes_on_the_results": {"notes": ["Part of Tl 6p lies far down, among the s bands, which pull its lower mark down to −16.4 eV, and can pull its centre too, which comes out at −7.20 eV, so neither is given as a value.", "Part of P 3p lies far down, among the s bands, which pull its lower mark down to −16.4 eV, and can pull its centre too, which comes out at −7.44 eV, so neither is given as a value.", "The highest energy at which Cs 5p holds most of the states is −8.74 eV, and the next band begins 1.15 eV above that.", "At the valence-band top the band is so light that few k-points lie near it, so the shares within 0.3 eV of it may be off by 10 points."]}, "run_times": {"this_property": ["Our DFT code, r²SCAN+rVV10 single point with density of states (10 atoms, 4×4×4 k-mesh, 9×9×9 k-mesh for the density of states): 11 s on 16 vCPUs (Intel Xeon)."]}}